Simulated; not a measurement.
{"formula": "Ag2ZnSiS4", "space_group": "Pc", "property": "point defect", "of": {"defect": "Si on Zn's site"}, "method": {"name": "r²SCAN supercell at one k-point, searched from several starting structures in PBEsol, corrected for its size, and set against HSE06's band edges", "program": "VASP 6.6.1, with our DFT code for the band edges and the permittivity, and pydefect 0.10.1 for the correction", "known_error": "This sort of defect wasn't checked systematically, but donors' levels deeper than 0.1 eV were 0.4 eV from measured ones on average, and anion vacancies' 0.6 eV; formation energies were 0.5 eV off for Schottky and Frenkel pairs, nearly all in halides, and a like calculation of neutral oxygen vacancies was 0.8 eV off."}, "notes": ["Charges from +2 to 0 were calculated, in a supercell of 64 atoms whose images lie 12.1 Å apart. There, at one mean-value k-point, away from Γ, VASP relaxed ten defect structures with PBEsol, and then, with r²SCAN, the best at each charge that the defect held. A relaxation stops, often at its first step in the second functional, once it is predicted to gain under 4 meV more in the first or 8 meV in the second, and that gain is counted. One that runs out of steps may have up to 50 meV left. The size correction (after Kumagai and Oba) uses a static permittivity of 8.5 to 8.7 by axis.", "The remaining notes are on the crystal's structure and ground state.", "r²SCAN puts Cu's and Ag's filled d levels too high, so such a compound's gap is typically 0.6 to 1.1 eV too narrow, and can close."], "caution": "Some of these results are doubtful; see the notes after them.", "values": {"host_band_gap_eV": 2.95, "stable_charges": [2, 0], "further_charges_may_be_stable": true, "transition_levels": [{"charges": "+2/0", "above_valence_band_eV": 1.44, "below_conduction_band_eV": 1.52}], "formation_energy_with_fermi_level_at_valence_band_top_eV": {"+2": -0.84, "+1": 0.93, "0": 2.03}, "formation_energy_with_fermi_level_in_mid_gap_eV": 2.03, "growth_for_these_energies": {"favours_the_defect": "most", "chemical_potentials_from_elements_at_0_K_eV": {"Si": -0.92, "Zn": -1.29}, "in_equilibrium_with": ["elemental Ag", "solid SiS₂ from the Materials Project"]}, "opposite_growth": {"chemical_potentials_from_elements_at_0_K_eV": {"Si": -2.46, "Zn": -1.96}, "in_equilibrium_with": ["elemental S", "solid ZnS from the Materials Project", "solid Ag₈SiS₆ from the Materials Project"], "adds_to_formation_energy_eV": 0.86}, "capture_of_a_carrier": {"charge_before": 1, "captures": "hole", "zero_phonon_line_eV": 1.77, "relaxation_energy_eV": 0.82, "mean_phonon_energy_meV": 33, "huang_rhys_factor": 25.3, "classical_barrier_to_nonradiative_capture_eV": 0.27, "emission_peak_if_radiative_eV": 0.95, "emission_width_at_300_K_eV": 0.52}}, "structure": {"cell": {"a": 6.427, "b": 6.553, "c": 10.163, "beta": 128.8}, "sites": [["Ag", "2a", 0, 0.1536, 0], ["Ag", "2a", 0.234, 0.3205, 0.7475], ["Zn", "2a", 0.7418, 0.3142, 0.242], ["Si", "2a", 0.4979, 0.184, 0.4951], ["S", "2a", 0.1529, 0.1994, 0.4816], ["S", "2a", 0.4096, 0.3156, 0.2733], ["S", "2a", 0.6124, 0.1265, 0.0075], ["S", "2a", 0.8166, 0.3406, 0.7188]], "relaxed_in": "r²SCAN", "starting_structure": "a calculated one from the Materials Project"}, "ground_state": {"method": "r²SCAN", "program": "our DFT code", "energy_above_hull_meV_per_atom": 0, "magnetic_order": "none"}, "notes_on_the_results": {"notes": ["Aligned by the mean electrostatic potential, HSE06's valence-band top lies 0.52 eV below r²SCAN's, and its conduction-band bottom 0.20 eV above r²SCAN's, whose gap is 2.24 eV with the supercell's settings. Unless it is said below, a deep level stays put while those edges move, so its depth changes by that edge's shift.", "The level (+2/0) takes more than one electron at once (negative U), and there the charge +1 lies 0.33 eV higher.", "At a charge of +2, it has 4 S at 2.16 to 2.19 Å, where Zn had 4 S at 2.32 to 2.36 Å. At a charge of 0, it has 3 S at 2.21 to 2.31 Å and 1 Ag at 2.42 Å, where Zn had 4 S at 2.32 to 2.36 Å, and lies 1.4 Å off the site, and one S atom has moved 0.8 Å off its site.", "At a charge of +1 the defect can capture a hole from the valence-band top, which frees 1.77 eV. The atoms then move, by 4.9 amu^½ Å in mass-weighted distance, and give 0.82 eV to phonons, so the emission peaks at 0.95 eV. Of that relaxation, 0.10 eV is the correction for the cell's size, mostly for the ions' polarisation beyond it. The motion and its forces are only those within the cell. By the forces that set off that motion, the phonons' mean energy is 33 meV, and so the Huang–Rhys factor is 25. That makes the band 0.39 eV wide at half its height in the cold, and 0.52 eV at 300 K. The two states' parabolas cross 0.27 eV up, which is the classical barrier to capture without light. Any error in HSE06's gap passes into these energies. This capture is at the level (+2/+1), 1.77 eV above the valence-band top and 1.18 eV below the conduction-band bottom. That isn't among the levels above, since the state at a charge of +1 misses being stable by 0.33 eV where it comes nearest. In that state, with one unpaired electron and 54% of the atoms' spin on one Si and one S, it has 4 S at 2.25 to 2.37 Å, where Zn had 4 S at 2.32 to 2.36 Å. Stiff modes rule the phonons' mean energy, so the Huang–Rhys factor is a lower bound. In our tests in GaN, this method's emission peaks were 0.15 to 0.9 eV too low.", "No run was made at a negative charge, since the search stops where PBEsol shows no level of the defect's own for more electrons, so such a state isn't ruled out.", "With the Fermi level less than 0.42 eV above the valence-band top its energy is below zero, so it would form until it had pushed the Fermi level back.", "Only the nearest neighbours are listed, so longer bonds may be left out. HSE06 often makes so wide a gap too narrow, by a few tenths of an eV or, in the widest, by over 2 eV, so levels may lie further from one edge or both than is given, and one just inside the true gap may be missed. The edges' error also passes into the formation energies of charged states, and of those with a shallow or localised carrier."]}, "run_times": {"this_property": ["Our DFT code, r²SCAN single point (16 atoms, 36 k-points): 14 s on 4 vCPUs (AMD EPYC).", "Our DFT code, HSE06 single point with band energies (16 atoms, 36 k-points, bands at 1 k-point): 2.1 min on 16 vCPUs (AMD EPYC).", "Our DFT code, r²SCAN single point with band energies (16 atoms, 60 k-points, bands at 4 k-points): 22 s on 4 vCPUs (AMD EPYC).", "Our DFT code, r²SCAN DFPT Γ-point phonons, permittivity and Born charges with their ground state (16 atoms, 48 k-points, further k-points of its own for the field's response): 1.8 min on 16 vCPUs (AMD EPYC).", "pydefect, finite-size charge corrections, 9 runs: 2 to 3 s each on 4 vCPUs (AMD EPYC), summing to 20 s.", "Its runs, timed or not, include those on the perfect crystal, and any on an element, but not those behind its hull of competing phases."]}}